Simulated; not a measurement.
{"material": "amorphous Ni₅₄Si₂₇Zr₁₉", "nominal_atomic_percent": {"Ni": 54.0, "Si": 27.0, "Zr": 19.0}, "how_its_cells_were_made": "The learned potential PET-MAD-S 1.6 cooled 6 melts of about 100 atoms (starting temperature 2000 to 2300 K) at 22 to 26 K/ps, with its pressure corrected to DFT's, to 45% of their starting temperature, and then to 300 K in a few ps. VASP, in r²SCAN at one k-point, without spin, then relaxed each glass's atoms and volume at 0 K. So fast a quench leaves more disorder than a real glass has, and the composition may really crystallise or unmix.", "cell": "Number 1 of 6. One cell's values scatter about the glass's.", "atoms_in_the_cell": {"Ni": 54, "Si": 27, "Zr": 19}, "structure": {"method": "A learned potential's quench, relaxed in r²SCAN by VASP.", "cubic_cell_side_angstrom": 10.98, "positions_angstrom": {"Ni": [[9.66, 4.51, 2.11], [9.74, 8.95, 0.39], [2.41, 7.25, 2.32], [3.14, 10.46, 9.75], [9.71, 8.54, 4.5], [7.36, 1.32, 0.13], [8.57, 5.44, 8.47], [2.81, 1.46, 0.26], [1.39, 1.21, 4.14], [4.43, 7.94, 7.06], [0.49, 7.19, 10.49], [9.11, 7.28, 9.88], [1.93, 10.78, 2.04], [4.2, 4.49, 4.5], [10.55, 2.05, 5.86], [9.48, 6.77, 1.41], [1.06, 2.29, 8.18], [8.01, 3.26, 9.53], [3.99, 9.12, 2.54], [4.4, 8.24, 0.14], [2.15, 8.82, 0.45], [8.5, 1.82, 7.43], [1.61, 5.19, 8.66], [6.15, 2.42, 1.96], [7.28, 5.17, 1.93], [7.54, 9.55, 4.89], [10.62, 8.64, 8.07], [10.37, 3.99, 7.65], [1.54, 10.52, 8.05], [6.02, 6.08, 3.82], [4.0, 4.38, 8.5], [5.09, 0.91, 10.77], [10.96, 10.45, 5.62], [0.72, 2.28, 10.57], [10.29, 0.23, 7.85], [3.67, 0.89, 5.56], [2.32, 9.53, 5.88], [0.8, 6.03, 6.48], [6.94, 8.7, 7.08], [1.19, 8.94, 3.75], [0.74, 5.67, 1.52], [9.73, 1.69, 0.79], [6.16, 8.46, 3.15], [4.84, 9.66, 5.07], [6.14, 3.04, 7.69], [0.71, 3.58, 3.41], [7.25, 2.56, 5.37], [6.21, 10.21, 1.13], [5.56, 6.0, 0.17], [8.31, 9.21, 2.59], [6.27, 5.13, 8.97], [8.23, 4.88, 4.52], [2.19, 3.64, 1.17], [4.65, 4.62, 2.05]], "Si": [[2.52, 4.98, 3.02], [4.94, 2.69, 5.73], [6.07, 7.78, 5.3], [10.69, 6.35, 8.47], [0.55, 8.17, 5.86], [7.81, 5.41, 10.68], [10.38, 4.28, 5.36], [8.07, 3.29, 0.88], [3.85, 10.46, 0.87], [0.39, 8.19, 1.71], [6.25, 3.77, 3.7], [1.55, 1.01, 6.4], [4.75, 6.94, 2.09], [6.6, 1.33, 9.04], [3.08, 5.99, 7.12], [0.82, 1.83, 1.84], [3.83, 10.15, 7.3], [2.99, 10.46, 3.96], [8.57, 10.72, 0.99], [2.43, 3.44, 9.86], [9.03, 9.6, 6.63], [9.91, 1.96, 9.26], [8.76, 0.65, 5.25], [8.16, 6.99, 3.39], [8.19, 4.0, 6.82], [7.16, 7.33, 8.77], [4.75, 6.83, 9.11]], "Zr": [[9.09, 2.55, 3.37], [3.35, 7.2, 4.67], [2.15, 3.67, 5.82], [2.89, 5.96, 0.06], [10.46, 4.51, 10.6], [0.46, 10.67, 10.49], [10.97, 6.33, 3.8], [8.42, 10.12, 9.25], [7.18, 7.91, 0.69], [10.37, 10.7, 3.03], [6.46, 0.34, 3.44], [8.9, 6.81, 6.32], [3.58, 2.19, 2.85], [5.48, 9.62, 9.29], [5.71, 5.37, 6.45], [5.23, 3.42, 10.73], [3.8, 1.67, 8.31], [6.31, 0.32, 6.62], [2.21, 8.14, 8.7]]}}, "density": {"method": "The volume that VASP's r²SCAN gave after the learned potential's quench.", "known_error": "Against 31 measured amorphous metals it was 3% high on average, and its root-mean-square error in a change was 9%.", "g_per_cm3": 7.1}, "resistivity": {"method": "Calculated by the Kubo–Greenwood formula, in r²SCAN without spin, by our plane-wave PAW DFT code, at 500 eV on a shifted 3×3×3 mesh. The formula's delta function is broadened to a half-width of 0.1 eV at 1/e of its height. The conductivity is averaged over the axes. The structure is VASP's relaxed one, with no thermal motion, so the temperature enters only by the Fermi function. Spin–orbit coupling, localisation beyond the cell, and a real sample's impurities, voids and surfaces are left out.", "known_error": "It narrowly missed our bar on 93 measured amorphous metals with under 40% of Mn, Fe and Co. It was about 10% low on average, and the root-mean-square error of the logarithm was 26% (32% among films), against 53% for one constant. By a split made afterwards, the 71 that are based on transition metals give 21% against 28%, with 83% of clearly different pairs in the right order, where our bar is 85%. All ten that measure over 300 µΩ cm came out at 0.4 to 0.7 of that. Only one of the 93 held nitrogen, and none was a boride or phosphide of an early transition metal.", "at_300_k_microohm_cm": 192.0, "at_other_broadenings_microohm_cm": {"0.05 eV": 206.0, "0.2 eV": 192.0, "0.4 eV": 191.0}, "notes_on_the_results": {"cautions": ["Among the checked alloys that were calculated at 100 to 200 µΩ cm, one constant did as well as this method (22%), so a small difference from another such alloy may not be real."]}}, "density_of_states": {"method": "Our sums over the same levels, in r²SCAN without spin, by our plane-wave PAW DFT code, each broadened by exp(−x²/s²) with s = 0.15 eV, and counting both spins.", "known_error": "It wasn't checked against measurements. A measured Sommerfeld coefficient is larger than the bare one, by the electrons' coupling to vibrations and spins.", "at_the_fermi_level_per_ev_and_atom": 0.56}, "run_times": ["r²SCAN ground state and Kubo–Greenwood sums in our DFT code (100 atoms): 160 s on 16 vCPUs (AMD EPYC)."]}